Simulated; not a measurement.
{"series": "Responses to fields and strains: HfO2 with n Si on cation sites, in a cell of 32 formula units, with the dopants in quasi-random arrangement 2, stress-free", "what_changes": "the number n", "about": "These values are gathered from the members' own records, and the series may have further members that aren't given here. A pair of members is compared in the methods that have both. The methods disagree on it if two put it in opposite orders, each by more than any stated margin, and it's otherwise too close to tell if one is within that margin. Signs are counted likewise. A percentage is null where the mean size is within the margin. Agreement between methods doesn't show that they're right.", "quantities": [{"quantity": "the polar phase's mean static permittivity", "methods_and_checks": ["DFT, for one domain at 0 K, from structures that the learned potential PET-MAD proposed. Each functional has its own relaxations. Against measurements, the static permittivity of stress-free cells in r²SCAN+rVV10 had errors of −31 to +145% (8 values) in HfO2 and its alloys and −11 to +27% (6 values) in ZrO2 and its alloys."], "members": [{"member": "n = 0 (Hf32O64)", "r²SCAN+rVV10": 20.9, "r²SCAN": 21.6, "PBEsol": 22.3, "LDA": 21.1, "HSE06": 20.8}, {"member": "n = 2 (Hf30Si2O64)", "r²SCAN+rVV10": 22.4, "r²SCAN": 23.4, "PBEsol": 23.7, "LDA": 22.5, "HSE06": 22.3}, {"member": "n = 4 (Hf28Si4O64)", "note": "No value in r²SCAN+rVV10. It distorted past our own limits for counting it as that phase, or changed its variant."}], "agreement": {"margin": 0.2, "all methods": {"on_each_member's_sign": {"agree": 2, "disagree": 0}, "on_each_pair's_order": {"agree": 1, "disagree": 0}}, "r²SCAN against r²SCAN+rVV10": {"on_each_member's_sign": {"agree": 2, "disagree": 0}, "on_each_pair's_order": {"agree": 1, "disagree": 0}, "mean_difference": 0.85, "mean_absolute_difference_as_percent_of_the_mean_size": 3.9, "mean_absolute_difference_in_changes_between_members_as_percent_of_their_mean_size": 20.0}, "PBEsol against r²SCAN+rVV10": {"on_each_member's_sign": {"agree": 2, "disagree": 0}, "on_each_pair's_order": {"agree": 1, "disagree": 0}, "mean_difference": 1.35, "mean_absolute_difference_as_percent_of_the_mean_size": 6.2, "mean_absolute_difference_in_changes_between_members_as_percent_of_their_mean_size": 6.7}, "LDA against r²SCAN+rVV10": {"on_each_member's_sign": {"agree": 2, "disagree": 0}, "on_each_pair's_order": {"agree": 1, "disagree": 0}, "mean_difference": 0.15, "mean_absolute_difference_as_percent_of_the_mean_size": 0.7, "mean_absolute_difference_in_changes_between_members_as_percent_of_their_mean_size": 6.7}, "HSE06 against r²SCAN+rVV10": {"on_each_member's_sign": {"agree": 2, "disagree": 0}, "on_each_pair's_order": {"agree": 1, "disagree": 0}, "mean_difference": -0.1, "mean_absolute_difference_as_percent_of_the_mean_size": 0.5, "mean_absolute_difference_in_changes_between_members_as_percent_of_their_mean_size": 0.0}}}, {"quantity": "the polar phase's e33, in C/m²", "methods_and_checks": ["DFT, for one domain at 0 K, from structures that the learned potential PET-MAD proposed. Each functional has its own relaxations. Signs are for an axis along the polarisation, as counted from the fluorite structure. This quantity wasn't checked against measurements in HfO2 or ZrO2."], "members": [{"member": "n = 0 (Hf32O64)", "r²SCAN+rVV10": -1.4, "r²SCAN": -1.27, "PBEsol": -1.34, "LDA": -1.47, "HSE06": -1.3}, {"member": "n = 2 (Hf30Si2O64)", "r²SCAN+rVV10": -1.72, "r²SCAN": -1.92, "PBEsol": -1.64, "LDA": -1.7, "HSE06": -1.7}, {"member": "n = 4 (Hf28Si4O64)", "note": "No value in r²SCAN+rVV10. It distorted past our own limits for counting it as that phase, or changed its variant."}], "agreement": {"margin": 0.015, "all methods": {"on_each_member's_sign": {"agree": 2, "disagree": 0}, "on_each_pair's_order": {"agree": 1, "disagree": 0}}, "r²SCAN against r²SCAN+rVV10": {"on_each_member's_sign": {"agree": 2, "disagree": 0}, "on_each_pair's_order": {"agree": 1, "disagree": 0}, "mean_difference": -0.035, "mean_absolute_difference_as_percent_of_the_mean_size": 10.6, "mean_absolute_difference_in_changes_between_members_as_percent_of_their_mean_size": 103.1}, "PBEsol against r²SCAN+rVV10": {"on_each_member's_sign": {"agree": 2, "disagree": 0}, "on_each_pair's_order": {"agree": 1, "disagree": 0}, "mean_difference": 0.07, "mean_absolute_difference_as_percent_of_the_mean_size": 4.5, "mean_absolute_difference_in_changes_between_members_as_percent_of_their_mean_size": 6.3}, "LDA against r²SCAN+rVV10": {"on_each_member's_sign": {"agree": 2, "disagree": 0}, "on_each_pair's_order": {"agree": 1, "disagree": 0}, "mean_difference": -0.025, "mean_absolute_difference_as_percent_of_the_mean_size": 2.9, "mean_absolute_difference_in_changes_between_members_as_percent_of_their_mean_size": 28.1}, "HSE06 against r²SCAN+rVV10": {"on_each_member's_sign": {"agree": 2, "disagree": 0}, "on_each_pair's_order": {"agree": 1, "disagree": 0}, "mean_difference": 0.06, "mean_absolute_difference_as_percent_of_the_mean_size": 3.8, "mean_absolute_difference_in_changes_between_members_as_percent_of_their_mean_size": 25.0}}}, {"quantity": "the polar phase's d33 with its plane clamped, in pm/V", "methods_and_checks": ["DFT, for one domain at 0 K, from structures that the learned potential PET-MAD proposed. Each functional has its own relaxations. Signs are for an axis along the polarisation, as counted from the fluorite structure. This quantity wasn't checked against measurements in HfO2 or ZrO2."], "members": [{"member": "n = 0 (Hf32O64)", "r²SCAN+rVV10": -3.42, "r²SCAN": -3.1, "PBEsol": -3.42, "LDA": -3.64, "HSE06": -3.11}, {"member": "n = 2 (Hf30Si2O64)", "note": "Its own record lists a doubt. The polar phase's softest strain has a modulus of 59 GPa in r²SCAN+rVV10, 11 GPa in r²SCAN, 58 GPa in PBEsol, 75 GPa in LDA and 36 GPa in HSE06, so the constants d that involve it are uncertain.", "r²SCAN+rVV10": -4.51, "r²SCAN": -8.61, "PBEsol": -4.48, "LDA": -4.38, "HSE06": -4.7}, {"member": "n = 4 (Hf28Si4O64)", "note": "No value in r²SCAN+rVV10. It distorted past our own limits for counting it as that phase, or changed its variant."}], "agreement": {"margin": 0.05, "all methods": {"on_each_member's_sign": {"agree": 2, "disagree": 0}, "on_each_pair's_order": {"agree": 1, "disagree": 0}}, "r²SCAN against r²SCAN+rVV10": {"on_each_member's_sign": {"agree": 2, "disagree": 0}, "on_each_pair's_order": {"agree": 1, "disagree": 0}, "mean_difference": -1.89, "mean_absolute_difference_as_percent_of_the_mean_size": 55.7, "mean_absolute_difference_in_changes_between_members_as_percent_of_their_mean_size": 405.5}, "PBEsol against r²SCAN+rVV10": {"on_each_member's_sign": {"agree": 2, "disagree": 0}, "on_each_pair's_order": {"agree": 1, "disagree": 0}, "mean_difference": 0.015, "mean_absolute_difference_as_percent_of_the_mean_size": 0.4, "mean_absolute_difference_in_changes_between_members_as_percent_of_their_mean_size": 2.8}, "LDA against r²SCAN+rVV10": {"on_each_member's_sign": {"agree": 2, "disagree": 0}, "on_each_pair's_order": {"agree": 1, "disagree": 0}, "mean_difference": -0.045, "mean_absolute_difference_as_percent_of_the_mean_size": 4.4, "mean_absolute_difference_in_changes_between_members_as_percent_of_their_mean_size": 32.1}, "HSE06 against r²SCAN+rVV10": {"on_each_member's_sign": {"agree": 2, "disagree": 0}, "on_each_pair's_order": {"agree": 1, "disagree": 0}, "mean_difference": 0.06, "mean_absolute_difference_as_percent_of_the_mean_size": 6.3, "mean_absolute_difference_in_changes_between_members_as_percent_of_their_mean_size": 45.9}}}, {"quantity": "the tetragonal phase's mean static permittivity", "methods_and_checks": ["DFT, for one domain at 0 K, from structures that the learned potential PET-MAD proposed. Each functional has its own relaxations. Against measurements, the static permittivity of stress-free cells in r²SCAN+rVV10 had errors of −31 to +145% (8 values) in HfO2 and its alloys and −11 to +27% (6 values) in ZrO2 and its alloys."], "members": [{"member": "n = 0 (Hf32O64)", "r²SCAN+rVV10": 79.6, "r²SCAN": 122.1, "PBEsol": 85.4, "LDA": 56.2, "HSE06": 81.3}, {"member": "n = 2 (Hf30Si2O64)", "note": "In every method the tetragonal cell has distorted with the cell's own period, and only 33 to 47% of the Hf and Zr that could have eight bonds keep them. That can halve its permittivity.", "r²SCAN+rVV10": 32.8, "r²SCAN": 32.3, "PBEsol": 35.2, "LDA": 27.9, "HSE06": 31.1}, {"member": "n = 4 (Hf28Si4O64)", "note": "In every method the tetragonal cell has distorted with the cell's own period, and only 50 to 68% of the Hf and Zr that could have eight bonds keep them. That can halve its permittivity. The tetragonal phase's ions don't respond linearly to fields of ±1 MV/cm in r²SCAN+rVV10, so its linear values may hold only for much smaller ones.", "r²SCAN+rVV10": 36.4, "r²SCAN": 33.8, "PBEsol": 38.2, "LDA": 43.2, "HSE06": 34.4}], "agreement": {"margin": 0.6, "all methods": {"on_each_member's_sign": {"agree": 3, "disagree": 0}, "on_each_pair's_order": {"agree": 3, "disagree": 0}}, "r²SCAN against r²SCAN+rVV10": {"on_each_member's_sign": {"agree": 3, "disagree": 0}, "on_each_pair's_order": {"agree": 3, "disagree": 0}, "mean_difference": 13.1, "mean_absolute_difference_as_percent_of_the_mean_size": 30.6, "mean_absolute_difference_in_changes_between_members_as_percent_of_their_mean_size": 96.4}, "PBEsol against r²SCAN+rVV10": {"on_each_member's_sign": {"agree": 3, "disagree": 0}, "on_each_pair's_order": {"agree": 3, "disagree": 0}, "mean_difference": 3.33, "mean_absolute_difference_as_percent_of_the_mean_size": 6.7, "mean_absolute_difference_in_changes_between_members_as_percent_of_their_mean_size": 8.5}, "LDA against r²SCAN+rVV10": {"on_each_member's_sign": {"agree": 3, "disagree": 0}, "on_each_pair's_order": {"agree": 3, "disagree": 0}, "mean_difference": -7.17, "mean_absolute_difference_as_percent_of_the_mean_size": 23.6, "mean_absolute_difference_in_changes_between_members_as_percent_of_their_mean_size": 64.5}, "HSE06 against r²SCAN+rVV10": {"on_each_member's_sign": {"agree": 3, "disagree": 0}, "on_each_pair's_order": {"agree": 3, "disagree": 0}, "mean_difference": -0.667, "mean_absolute_difference_as_percent_of_the_mean_size": 3.6, "mean_absolute_difference_in_changes_between_members_as_percent_of_their_mean_size": 7.9}}}, {"quantity": "the monoclinic phase's mean static permittivity", "methods_and_checks": ["DFT, for one domain at 0 K, from structures that the learned potential PET-MAD proposed. Each functional has its own relaxations. Against measurements, the static permittivity of stress-free cells in r²SCAN+rVV10 had errors of −31 to +145% (8 values) in HfO2 and its alloys and −11 to +27% (6 values) in ZrO2 and its alloys."], "members": [{"member": "n = 0 (Hf32O64)", "r²SCAN+rVV10": 17.3, "r²SCAN": 17.6, "PBEsol": 18.2, "LDA": 17.5, "HSE06": 17.0}, {"member": "n = 2 (Hf30Si2O64)", "r²SCAN+rVV10": 17.2, "r²SCAN": 17.5, "PBEsol": 18.1, "LDA": 17.4, "HSE06": 16.9}, {"member": "n = 4 (Hf28Si4O64)", "r²SCAN+rVV10": 18.1, "r²SCAN": 17.8, "PBEsol": 18.8, "LDA": 17.4, "HSE06": 17.2}], "agreement": {"margin": 0.2, "all methods": {"on_each_member's_sign": {"agree": 3, "disagree": 0}, "on_each_pair's_order": {"agree": 0, "disagree": 0, "too_close_to_tell": 3}}, "r²SCAN against r²SCAN+rVV10": {"on_each_member's_sign": {"agree": 3, "disagree": 0}, "on_each_pair's_order": {"agree": 1, "disagree": 0, "too_close_to_tell": 2}, "mean_difference": 0.1, "mean_absolute_difference_as_percent_of_the_mean_size": 1.7, "mean_absolute_difference_in_changes_between_members_as_percent_of_their_mean_size": 66.7}, "PBEsol against r²SCAN+rVV10": {"on_each_member's_sign": {"agree": 3, "disagree": 0}, "on_each_pair's_order": {"agree": 2, "disagree": 0, "too_close_to_tell": 1}, "mean_difference": 0.833, "mean_absolute_difference_as_percent_of_the_mean_size": 4.8, "mean_absolute_difference_in_changes_between_members_as_percent_of_their_mean_size": 22.2}, "LDA against r²SCAN+rVV10": {"on_each_member's_sign": {"agree": 3, "disagree": 0}, "on_each_pair's_order": {"agree": 0, "disagree": 0, "too_close_to_tell": 3}, "mean_difference": -0.1, "mean_absolute_difference_as_percent_of_the_mean_size": 2.1, "mean_absolute_difference_in_changes_between_members_as_percent_of_their_mean_size": 100.0}, "HSE06 against r²SCAN+rVV10": {"on_each_member's_sign": {"agree": 3, "disagree": 0}, "on_each_pair's_order": {"agree": 1, "disagree": 0, "too_close_to_tell": 2}, "mean_difference": -0.5, "mean_absolute_difference_as_percent_of_the_mean_size": 2.9, "mean_absolute_difference_in_changes_between_members_as_percent_of_their_mean_size": 66.7}}}]}